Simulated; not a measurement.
{"title": "On β-ZrF₄(100) with one added ZrF₄ unit, one Zr atom takes 1 Me₂amd in exchange for the surface's halide", "sort": "ligand exchange", "process": "A model of a step in thermal atomic layer etching. Materials and reagents are varied systematically, so this pair needn't be a known or workable etch.", "surface": "β-ZrF₄(100) with one added ZrF₄ unit. The reacting atom is the added Zr. As prepared it has 6 F as neighbours, of which 2 F are terminal. But the starting surface here is a rebuilt form that a search found, 0.06 eV below the prepared one in r²SCAN+rVV10, in which the Zr atom has 6 F as neighbours.", "notation": "Each energy is that of its equation's right side less the left, so it's negative where energy is released. What isn't in square brackets is a gas. Me₂amd is N,N'-dimethylacetamidinate.", "series": [{"series": "On fluorides and fluorinated surfaces, a metal atom takes 1 Me₂amd in exchange for the surface's halide", "what_changes": "the surface", "here": "β-ZrF₄(100) with one added ZrF₄ unit"}, {"series": "On surfaces of ZrF₄, a metal atom takes 1 Me₂amd in exchange for the surface's halide", "what_changes": "the face or the site", "here": "β-ZrF₄(100) with one added ZrF₄ unit"}, {"series": "On β-ZrF₄(100) with one added ZrF₄ unit, one Zr atom takes 1 of an anionic ligand in exchange for the surface's halide", "what_changes": "the ligand", "here": "Me₂amd"}, {"series": "On β-ZrF₄(100) with one added ZrF₄ unit, one Zr atom takes one Me₂amd after another", "what_changes": "their number", "here": 1}], "method": {"slab": "The slab was cut from the crystal, at r²SCAN+rVV10's lattice, as a stoichiometric and nonpolar one whose ending the learned potential PET-MAD chose. Both its sides were relaxed in r²SCAN+rVV10 before its lowest atoms were held. One formula unit was then put on top, in the lowest place that the potential found, as a model of a rough surface. A search with that potential then led to a lower form of its top, which DFT confirmed and relaxed. For this record DFT relaxed all but the 54 held atoms of the slab's 165 (Zr₃₃F₁₃₂), in a periodic cell of 12.59 by 12.59 Å at 75° (1.54 nm²) that is 35 Å high.", "dft": "Plane-wave PAW DFT in our DFT code, with a cutoff of 570 eV (around which the plane waves fade out), the Γ point alone, Gaussian smearing of 0.02 eV and a dipole correction. Each gas is one molecule in a box, at the same cutoff. Structures were converged on r²SCAN+rVV10's own forces, to 0.03 eV/Å unless a doubt says otherwise, by our optimiser, in which a learned potential only chooses the next point. Each energy is then a single point with a search for lower electronic states, magnetic ones included. The values in HSE06-D3(BJ), rev-vdW-DF2, RPBE and ωB97M-V are such single points on r²SCAN+rVV10's structures, and not those methods' own minima or saddles. RPBE has no dispersion term, so can put a state that dispersion binds, as it does a large adsorbed molecule, far too high.", "search": "Each changed surface was searched with the potential PET-MAD-S 1.6, learned from r²SCAN without spin, with D3(BJ) added, in 144 to 480 relaxations from random starts, short hot dynamics, ligands placed anew and hops of anions. Only forms in which every ligand is whole and bonded to the reacting atom, and no other metal atom has moved by over 1.6 Å, were counted. Those counts include a deeper search, from new starts and with more moves of anions, for the surface without its Zr atom and 4 F. The vacancy was also searched without the limit on moves, which gained 0.1 eV at most. More starts were then made from these states' forms and their relatives' (with other ligands, or more or fewer, on this slab or a like one), and most were first relaxed and ranked with a second learned potential. Such a start led DFT to the given form of [the starting surface]. This record's counts and times leave out that ranking, and the starts that weren't kept. Molecules' shapes and spins were searched with the learned potential OrbMol-v2. DFT relaxed the lowest one or few of each, and its own lowest is given. A lower form may exist.", "crystal": "The bulk crystal is ZrF₄ in the space group C2/c, relaxed in r²SCAN+rVV10, with a 3×3×4 mesh of k-points."}, "known_errors": ["This sort missed our check against the temperatures at which chlorosilanes and TiCl₄ begin to etch fluoride powders, which tests only an order. Over 17 cases, the energy of an atom's whole removal from one flat face in r²SCAN+rVV10 put 28 of 38 like pairs (74%) in the measured order, where the mark was 75% and chance gives 50%. Those cases rest on seven slabs, and no other ligand or sort of surface was tested.", "A search with twice the effort and another seed led DFT to a form of one of the changed surfaces over 0.1 eV lower in 11 of 46 repeated cases (by up to 1.33 eV). Those repeats were made without any deeper search. On halides, slabs with 1.5 to 2.1 times the atoms changed 12 cases' energies by 0.076 eV on average (2.1% of their mean size), and by at most 0.22. VASP, on the same structures and where it found the same total moments, changed 26 cases' energies by 0.035 eV on average (1.3% of their mean size), and by at most 0.18. A finer k-mesh changed 24 cases' energies by 0.007 eV on average (0.2% of their mean size), and by at most 0.08.", "With two or more ligands on the atom, one search alone can miss a far lower form. ", "Molecules and crystals passed our check of the changes between like cases, against measured or tabulated enthalpies, which include the vibrations that these energies lack. r²SCAN+rVV10's mean errors, with their shares of the enthalpies' mean size, were 0.17 eV (5%) for 19 sublimations of halides, 0.10 eV (9%) for 13 gaseous dimers and adducts, 0.31 eV (33%) for 9 gas reactions that each exchange two to four F for Cl (half of it from InF₃ alone) and 0.33 eV (35%) for 4 reactions that form gaseous acetylacetonates. In the first two groups its values mostly lie above the enthalpies. On r²SCAN+rVV10's structures the four shares were 4, 8, 50 and 52% in HSE06-D3(BJ); 11, 10, 39 and 46% in rev-vdW-DF2; 43, 42, 41 and 53% in RPBE; 4, 5, 35 and 24% in ωB97M-V.", "Energies are electronic ones, extrapolated to no smearing, with no zero-point, thermal or entropy terms and no spin–orbit coupling. They hold for this slab and coverage, and the slab's size wasn't varied for this case.", "These are differences between minima. No barrier was calculated, nor any decomposition of the ligands, and each gas is the one written molecule, though some would condense or form larger ones."], "values": [{"quantity": "energy to take up the last ligand from its acid", "definition": "[the starting surface] + H(Me₂amd) → [the surface with 1 Me₂amd on its Zr atom and 1 F fewer] + HF", "eV": {"r²SCAN+rVV10": -0.41, "HSE06-D3(BJ)": -0.65, "rev-vdW-DF2": -0.5, "RPBE": -0.3, "ωB97M-V": -0.44}, "agreement": "The 4 methods with dispersion agree on the sign, and span 0.24 eV, or 59% of r²SCAN+rVV10's value. RPBE, without dispersion, has the same sign as r²SCAN+rVV10."}, {"quantity": "energy for the atom to leave with its ligands", "definition": "[the surface with 1 Me₂amd on its Zr atom and 1 F fewer] → [the surface without its Zr atom and 4 F] + ZrF₃(Me₂amd)", "eV": {"r²SCAN+rVV10": 2.81, "HSE06-D3(BJ)": 2.42, "rev-vdW-DF2": 2.05, "RPBE": -0.01, "ωB97M-V": 2.83}, "agreement": "The 4 methods with dispersion agree on the sign, and span 0.78 eV, or 28% of r²SCAN+rVV10's value."}, {"quantity": "energy for the atom to leave as its plain halide", "definition": "[the starting surface] → [the surface without its Zr atom and 4 F] + ZrF₄", "eV": {"r²SCAN+rVV10": 2.1, "HSE06-D3(BJ)": 1.54, "rev-vdW-DF2": 1.21, "RPBE": -0.87, "ωB97M-V": 2.12}, "agreement": "The 4 methods with dispersion agree on the sign, and span 0.91 eV, or 43% of r²SCAN+rVV10's value. RPBE, without dispersion, has the opposite sign to r²SCAN+rVV10."}, {"quantity": "energy of the whole removal from this site", "definition": "[the starting surface] + H(Me₂amd) → [the surface without its Zr atom and 4 F] + ZrF₃(Me₂amd) + HF", "eV": {"r²SCAN+rVV10": 2.4, "HSE06-D3(BJ)": 1.77, "rev-vdW-DF2": 1.55, "RPBE": -0.31, "ωB97M-V": 2.39}, "agreement": "The 4 methods with dispersion agree on the sign, and span 0.85 eV, or 35% of r²SCAN+rVV10's value. RPBE, without dispersion, has the opposite sign to r²SCAN+rVV10."}, {"quantity": "energy of the whole removal from the bulk crystal", "definition": "[one Zr atom's share of the bulk crystal] + H(Me₂amd) → ZrF₃(Me₂amd) + HF", "eV": {"r²SCAN+rVV10": 2.89, "HSE06-D3(BJ)": 2.52, "rev-vdW-DF2": 2.23, "RPBE": 0.94, "ωB97M-V": 2.89}, "agreement": "The 4 methods with dispersion agree on the sign, and span 0.66 eV, or 23% of r²SCAN+rVV10's value. RPBE, without dispersion, has the same sign as r²SCAN+rVV10."}], "notes": ["HSE06-D3(BJ), rev-vdW-DF2 and above all RPBE put the prepared surface below the rebuilt one, which shifts their values wherever only one side is rebuilt."], "states": {"about": "All of these are r²SCAN+rVV10's, unless a key names another method. An atom's number is its place in the cell, and a bonded neighbour is any atom within about 1.3 times the sum of the covalent radii. A slab's gap and edges are those of the whole thin slab at its k-points, surface states and underside included, so they aren't the material's own. Where a molecule has no bound empty level, its LUMO is a state of its box. The dipole is the whole cell's, and is positive where its positive end is on top. Numbers differ from state to state. Positions are those of the reacting atom, its ligands and their bonded neighbours, or of the atoms around a vacancy, with the vacuum along +z.", "each": [{"state": "the starting surface", "formula": "Zr₃₃F₁₃₂", "other_starts_relaxed_by_dft_lie_higher_by_eV": [0.06], "bonded_neighbours_Å": {"Zr161": "F164 1.88, F146 2.00, F165 2.04, F162 2.07, F141 2.07, F163 2.08"}, "bonds_that_tie_it_to_the_surface_Å": {"Zr161": [2.0, 2.04, 2.07, 2.07, 2.08]}, "bader_charges_e": {"Zr161": 2.88}, "gap_eV": {"r²SCAN+rVV10": 5.35, "HSE06-D3(BJ)": 6.89}, "band_edges_from_the_vacuum_eV": {"r²SCAN+rVV10": {"highest_filled": -10.2, "lowest_empty": -4.84}, "HSE06-D3(BJ)": {"highest_filled": -11.37, "lowest_empty": -4.48}}, "dipole_e_Å": 0.36, "positions_Å": "F141 9.02 8.54 17.37; F146 10.94 7.50 18.76; Zr161 9.47 8.69 19.39; F162 7.69 9.72 19.18; F163 10.50 10.39 18.79; F164 9.75 8.88 21.24; F165 8.31 7.00 19.41"}, {"state": "the surface with 1 Me₂amd on its Zr atom and 1 F fewer", "formula": "Zr₃₃C₄H₉N₂F₁₃₁", "other_starts_relaxed_by_dft_lie_higher_by_eV": [0.12, 0.34], "bonded_neighbours_Å": {"Zr161": "F162 1.90, F146 2.13, F164 2.18, F141 2.21, F163 2.28, N169 2.16, N165 2.16, C167 2.59"}, "bonds_that_tie_it_to_the_surface_Å": {"Zr161": [2.13, 2.18, 2.21, 2.28]}, "ligands'_bonds_to_metal_atoms_Å": ["Me₂amd: N165–Zr161 2.16, C167–Zr161 2.59, N169–Zr161 2.16"], "rise_from_its_starting_place_Å": 0.49, "bader_charges_e": {"Zr161": 2.75, "N165": -1.33, "N169": -1.33, "sum over the ligands": -0.42}, "gap_eV": {"r²SCAN+rVV10": 1.5, "HSE06-D3(BJ)": 2.44}, "band_edges_from_the_vacuum_eV": {"r²SCAN+rVV10": {"highest_filled": -5.91, "lowest_empty": -4.41}, "HSE06-D3(BJ)": {"highest_filled": -6.5, "lowest_empty": -4.06}}, "dipole_e_Å": 0.73, "positions_Å": "F141 8.09 9.53 18.49; F146 10.59 7.71 18.28; Zr161 9.59 8.70 19.87; F162 8.50 9.68 21.09; F163 10.60 10.47 18.85; F164 8.23 7.09 19.32; N165 11.42 8.93 21.00; C166 12.63 9.71 21.07; C167 11.35 7.68 21.48; C168 12.50 6.98 22.12; N169 10.16 7.14 21.25; C170 9.80 5.79 21.63; H171 12.46 10.66 20.56; H172 12.90 9.94 22.10; H173 13.47 9.21 20.59; H174 13.18 6.64 21.33; H175 12.17 6.11 22.69; H176 13.05 7.66 22.76; H177 9.70 5.71 22.72; H178 8.84 5.54 21.19; H179 10.54 5.06 21.29"}, {"state": "H(Me₂amd)", "formula": "C₄H₁₀N₂", "other_starts_relaxed_by_dft_lie_higher_by_eV": [0.05], "bonded_neighbours_Å": {"H1": "N2 1.00"}, "bader_charges_e": {"H1": 0.39, "N6": -1.24}}, {"state": "HF", "formula": "HF", "bonded_neighbours_Å": {"H1": "F2 0.92"}, "bader_charges_e": {"H1": 0.72, "F2": -0.72}}, {"state": "the surface without its Zr atom and 4 F", "formula": "Zr₃₂F₁₂₈", "other_starts_relaxed_by_dft_lie_higher_by_eV": [0.28], "bonded_neighbours_Å": {"F141": "Zr21 1.88", "F160": "Zr23 1.87", "Zr21": "F141 1.88, F142 1.91, F114 2.12, F111 2.14, F127 2.17, F110 2.21, F128 2.25", "Zr30": "F147 1.87, F128 2.02, F117 2.04, F134 2.04, F139 2.05, F109 2.12", "Zr26": "F148 1.87, F118 2.07, F122 2.08, F120 2.08, F125 2.10, F126 2.15, F121 2.20", "Zr22": "8 F at 2.07 to 2.14"}, "gap_eV": {"r²SCAN+rVV10": 5.56, "HSE06-D3(BJ)": 7.06}, "dipole_e_Å": 0.02, "positions_Å": "Zr21 5.99 9.62 17.95; Zr22 8.85 8.41 15.14; Zr26 12.36 7.21 17.04; Zr30 7.30 5.73 17.91; F141 6.92 10.15 19.50; F160 11.33 11.30 18.92"}, {"state": "ZrF₃(Me₂amd)", "formula": "ZrC₄H₉N₂F₃", "bonded_neighbours_Å": {"Zr1": "F3 1.91, F2 1.91, F4 1.93, N9 2.20, N5 2.24, C7 2.67"}, "bader_charges_e": {"Zr1": 2.7, "F2": -0.71, "F3": -0.71, "F4": -0.71, "N5": -1.35, "N9": -1.35}, "homo_lumo_gap_eV": {"r²SCAN+rVV10": 3.97, "HSE06-D3(BJ)": 4.93}, "positions_Å": "Zr1 10.39 9.46 9.30; F2 10.27 10.56 10.86; F3 11.90 9.86 8.19; F4 10.87 7.74 10.04; N5 8.86 10.56 8.09; C6 8.48 11.85 7.56; C7 8.11 9.48 7.91; C8 6.82 9.49 7.16; N9 8.64 8.41 8.49; C10 8.05 7.09 8.47; H11 8.42 11.85 6.47; H12 7.51 12.19 7.95; H13 9.23 12.59 7.85; H14 6.11 10.16 7.65; H15 6.38 8.50 7.08; H16 6.98 9.89 6.15; H17 8.69 6.42 9.03; H18 7.06 7.07 8.94; H19 7.95 6.70 7.45"}, {"state": "ZrF₄", "formula": "ZrF₄", "bonded_neighbours_Å": {"Zr1": "F5 1.90, F3 1.90, F2 1.90, F4 1.90"}, "bader_charges_e": {"Zr1": 2.75, "F5": -0.69}}]}, "run_times": ["r²SCAN+rVV10 relaxation in our DFT code, with the learned potential PET-MAD choosing the steps, 9 runs (160 to 179 atoms): 61 to 384 s each on 16 vCPUs (AMD EPYC, AMD EPYC 9755, Intel Xeon).", "r²SCAN+rVV10 single point in our DFT code, with a search for lower electronic states, 9 runs (160 to 179 atoms): 142 to 469 s each on 16 vCPUs (AMD EPYC, AMD EPYC 9755, Intel Xeon).", "search for low forms with the learned potential PET-MAD and D3(BJ), 5 runs (160 to 179 atoms): 2,609 to 4,687 s each on 16 vCPUs (AMD EPYC, Intel Xeon).", "search for low forms with the learned potential PET-MAD and D3(BJ) (165 atoms): 3,458 s on 32 vCPUs (AMD EPYC).", "rev-vdW-DF2 single point in our DFT code, with a search for lower electronic states, 4 runs (160 to 179 atoms): 96 to 431 s each on 16 vCPUs (AMD EPYC, AMD EPYC 9755, Intel Xeon).", "RPBE single point in our DFT code, with a search for lower electronic states, 4 runs (160 to 179 atoms): 67 to 146 s each on 16 vCPUs (AMD EPYC, AMD EPYC 9755).", "HSE06-D3(BJ) single point in our DFT code, with a search for lower electronic states (165 atoms): 23 s on one H100.", "ωB97M-V single point in our DFT code, with a search for lower electronic states (165 atoms): 79 s on one H100.", "HSE06-D3(BJ) single point in our DFT code, with a search for lower electronic states (179 atoms): 780 s on 16 vCPUs (AMD EPYC).", "a run of our DFT code that needed more memory (179 atoms): 1,882 s on 16 vCPUs (Intel Xeon).", "ωB97M-V single point in our DFT code, with a search for lower electronic states (179 atoms): 1,635 s on 32 vCPUs (Intel Xeon).", "search for a molecule's low forms with the learned potential OrbMol-v2, 4 runs (2 to 19 atoms): 13 to 80 s each on 8 vCPUs (AMD EPYC, Intel Xeon).", "r²SCAN+rVV10 relaxation of a molecule in our DFT code, with the learned potential OrbMol-v2 choosing the steps, 5 runs (2 to 19 atoms): 12 to 67 s each on 16 vCPUs (AMD EPYC, Intel Xeon).", "r²SCAN+rVV10 single point of a molecule in our DFT code, with a search for lower electronic states, 4 runs (2 to 16 atoms): 32 to 47 s each on 8 vCPUs (AMD EPYC).", "rev-vdW-DF2 single point of a molecule in our DFT code, with a search for lower electronic states, 3 runs (2 to 16 atoms): 18 to 47 s each on 8 vCPUs (AMD EPYC).", "RPBE single point of a molecule in our DFT code, with a search for lower electronic states, 3 runs (2 to 16 atoms): 9 to 29 s each on 8 vCPUs (AMD EPYC).", "HSE06-D3(BJ) single point of a molecule in our DFT code, with a search for lower electronic states, 2 runs (16 to 19 atoms): 27 to 77 s each on 16 vCPUs (AMD EPYC, Intel Xeon).", "ωB97M-V single point of a molecule in our DFT code, with a search for lower electronic states, 2 runs (16 to 19 atoms): 129 to 148 s each on 16 vCPUs (AMD EPYC).", "HSE06-D3(BJ) single point of a molecule in our DFT code, with a search for lower electronic states (2 atoms): 19 s on 8 vCPUs (AMD EPYC).", "ωB97M-V single point of a molecule in our DFT code, with a search for lower electronic states (2 atoms): 66 s on 8 vCPUs (AMD EPYC).", "HSE06-D3(BJ) single point in our DFT code, with a search for lower electronic states, 2 runs (160 atoms): 21 to 22 s each on one H200.", "ωB97M-V single point in our DFT code, with a search for lower electronic states, 2 runs (160 atoms): 59 to 61 s each on one H200.", "r²SCAN+rVV10 single point of a molecule in our DFT code, with a search for lower electronic states (19 atoms): 190 s on 16 vCPUs (Intel Xeon).", "rev-vdW-DF2 single point of a molecule in our DFT code, with a search for lower electronic states (19 atoms): 95 s on 16 vCPUs (Intel Xeon).", "RPBE single point of a molecule in our DFT code, with a search for lower electronic states (19 atoms): 27 s on 16 vCPUs (Intel Xeon).", "HSE06-D3(BJ) single point of a molecule in our DFT code, with a search for lower electronic states (5 atoms): 12 s on one H200.", "ωB97M-V single point of a molecule in our DFT code, with a search for lower electronic states (5 atoms): 14 s on one H200.", "r²SCAN+rVV10 single point of the bulk crystal in our DFT code, with a search for lower electronic states (30 atoms): 18 s on 16 vCPUs (AMD EPYC).", "rev-vdW-DF2 single point of the bulk crystal in our DFT code, with a search for lower electronic states (30 atoms): 11 s on 16 vCPUs (AMD EPYC).", "RPBE single point of the bulk crystal in our DFT code, with a search for lower electronic states (30 atoms): 10 s on 16 vCPUs (AMD EPYC).", "HSE06-D3(BJ) single point of the bulk crystal in our DFT code, with a search for lower electronic states (30 atoms): 23 s on one H200.", "ωB97M-V single point of the bulk crystal in our DFT code, with a search for lower electronic states (30 atoms): 36 s on one H200."]}